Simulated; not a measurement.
{"formula": "TiSe2", "space_group": "R-3m", "property": "Bader charges", "method": {"name": "r²SCAN+rVV10, with Bader's analysis of the density", "program": "our DFT code", "known_error": "In our tests on over 100 crystals, our DFT code's and VASP's mean charges of an element differed by 0.01 e in the median, and by about 0.3 e at most, in perchlorates, where our DFT code's match a calculation with all the electrons."}, "notes": ["A Bader charge is not an oxidation state: in a salt it's usually smaller, and in an alloy it also counts how the atoms share the space.", "Our own script averages the atoms' charges, and gives any maximum of the density on a bond between two like atoms of a non-metal or metalloid to those atoms.", "Electrons between the atoms, as in an electride, count as an atom's unless the density has a maximum there."], "caution": "The crystal's structure or ground state is in some doubt; see the notes after the results.", "values": {"mean_charges_e": {"Ti": 1.71, "Se": -0.86}, "mean_basin_volumes_Å3": {"Ti": 9.5, "Se": 29.3}}, "structure": {"cell": {"a": 3.541, "c": 18.835}, "sites": [["Ti", "3a", 0, 0, 0], ["Se", "6c", 0, 0, 0.2524]], "relaxed_in": "r²SCAN+rVV10", "starting_structure": "a calculated one from the Open Quantum Materials Database"}, "ground_state": {"method": "r²SCAN+rVV10", "program": "our DFT code", "energy_above_hull_meV_per_atom": 11, "magnetic_order": "none"}, "notes_on_the_results": {"notes": ["The remaining notes are on the crystal's structure and ground state.", "The crystal lies 11 meV per atom above another structure of this formula, in space group P-3m1."]}, "run_times": {"this_property": ["Our DFT code, r²SCAN+rVV10 single point with Bader charges (3 atoms, 4,000 k-points): 22 s on 4 vCPUs (AMD EPYC)."]}}